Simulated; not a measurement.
{"material": "β-Al₁.₅In₀.₅O₃/β-AlGaO₃ on β-AlGaO₃(010)", "family": "junctions of β-Ga₂O₃'s alloys", "design": {"substrate": "beta-AlGaO3", "face": "010", "first": "beta-Al1.5In0.5O3", "second": "beta-AlGaO3"}, "junction": "β-Al₁.₅In₀.₅O₃/β-AlGaO₃ on β-AlGaO₃(010)", "structure": "β-gallia", "substrate": "β-AlGaO₃", "face": "(010)", "method": {"program": "dft", "version": "0.2.0 for most permittivities and relaxations of superlattices", "settings": "PAW at 520 eV. Each layer is relaxed in r²SCAN as a strained bulk crystal. Its band edges are those of a dielectric-dependent hybrid, which is PBE0 with its share of exact exchange set once to the inverse of the layer's electronic permittivity in r²SCAN. r²SCAN adds the shifts from a finer k-mesh and from spin–orbit coupling. The potentials at the atoms of an r²SCAN superlattice line up the two layers, whose middles are held while the interfaces relax, and the barriers are the mean of its two interfaces'."}, "check_against_measurements": {"summary": "The barrier for electrons was compared with 10 measured junctions of β-(Al,Ga)₂O₃ on β-Ga₂O₃ (Bhuiyan et al., 2020, 2021 and 2023; Wakabayashi et al., 2018), each a valence offset from photoemission plus measured gaps, with up to 52% Al, which was rounded to eighths. Its mean error was 0.07 eV in a value and 0.12 eV in a change between two junctions, but nine of the ten come from one laboratory and are uncertain by 0.15 to 0.2 eV, and four are on (100), which isn't offered here since its calculated value depends by up to 0.2 eV on where the alloy's cell is cut. The barrier for holes, on which the type of alignment rests, failed its check, and the face's effect, alloys with In or more Al, other substrates and the gaps are unchecked.", "properties": {"barrier for electrons": {"bar": "met", "least_change_taken_as_resolved": "0.2 eV"}}, "failed": {"barrier for holes": "an error in a change of 0.133 eV, against a bar of 0.06 and 0.125 for predicting no change"}}, "warnings": "An alloy is one small ordered cell, the interfaces are undoped, and the atoms don't vibrate. Whether a layer could be grown, or would relax its strain, separate or take another structure, is untested.", "definitions": "The barrier for electrons is the second layer's conduction edge less the first's, and that for holes is the first's valence edge less the second's. Of the four methods, the last is the result, and the only one that the check against measurements speaks of. The substrate only sets the lattice in the plane. Strain is positive under tension, against a lattice that in an alloy is interpolated linearly between calculated ones.", "barriers_from_the_first_layer_into_the_second_eV": {"r²SCAN": {"electrons": 0.362, "holes": -0.18}, "HSE06": {"electrons": 0.451, "holes": -0.17}, "dielectric-dependent hybrid": {"electrons": 0.433, "holes": -0.236}, "that hybrid with spin–orbit coupling": {"electrons": 0.433, "holes": -0.237}}, "calculated_alignment": "staggered (type II)", "layers": [{"material": "β-Al₁.₅In₀.₅O₃", "is_an_ordered_model_of_an_alloy": true, "strains_along_the_cell_vectors_in_the_plane_percent": [-1.0, -2.05], "principal_strains_in_the_plane_percent": [-2.68, -0.74], "strain_along_the_growth_percent": 1.75, "mean_bonds_A": {"In–O": 2.123, "Al–O": 1.959, "Al–O in tetrahedra": 1.766}, "electronic_permittivity_r2scan": 3.22, "share_of_exact_exchange": 0.311, "orbitals_of_the_edges_r2scan": {"valence": {"O 2p": 0.968, "Al 3p": 0.02}, "conduction": {"O 2s": 0.29, "O 2p": 0.094, "In 5s": 0.297, "In 5p": 0.022, "Al 3s": 0.289, "Al 3p": 0.008}}, "gap_eV": {"r²SCAN": 3.804, "HSE06": 4.858, "dielectric-dependent hybrid": 6.208, "that hybrid with spin–orbit coupling": 6.21}, "structure_before_relaxing_A": {"symbols": ["O", "O", "O", "O", "O", "O", "O", "O", "O", "O", "O", "O", "In", "In", "Al", "Al", "Al", "Al", "Al", "Al"], "cell": [[5.714, 0.0, 0.0], [-2.896094, 11.677226, 0.0], [0.0, 0.0, 3.06671]], "positions": [[0.150684, 1.926742, 0.0], [2.715958, 2.02016, 0.0], [0.032035, 5.791904, 0.0], [2.78587, 5.885322, 0.0], [0.101948, 9.657066, 0.0], [2.667221, 9.750483, 0.0], [4.233918, 0.046709, 1.533355], [1.549995, 3.818453, 1.533355], [4.115268, 3.911871, 1.533355], [-1.297363, 7.765355, 1.533355], [1.267911, 7.858773, 1.533355], [-1.416012, 11.630517, 1.533355], [2.935132, 3.970257, 0.0], [-0.117226, 7.706969, 0.0], [1.330821, 1.868356, 1.533355], [1.487085, 9.80887, 1.533355], [4.281982, 1.05095, 0.0], [-1.464076, 10.626275, 0.0], [-0.016029, 4.787663, 1.533355], [2.833934, 6.889563, 1.533355]]}, "structure_after_relaxing_A": {"symbols": ["O", "O", "O", "O", "O", "O", "O", "O", "O", "O", "O", "O", "In", "In", "Al", "Al", "Al", "Al", "Al", "Al"], "cell": [[5.714, 0.0, 0.0], [-2.896094, 11.677226, 0.0], [0.0, 0.0, 3.087971]], "positions": [[0.146644, 1.73918, 0.0], [2.671126, 1.804093, 0.0], [0.066295, 5.582019, 0.0], [2.751611, 6.095207, 0.0], [0.146779, 9.873133, 0.0], [2.671261, 9.938046, 0.0], [4.259117, 0.111905, 1.543985], [1.399385, 3.63595, 1.543985], [4.23399, 3.84569, 1.543985], [-1.416084, 7.831536, 1.543985], [1.418521, 8.041276, 1.543985], [-1.441211, 11.565321, 1.543985], [2.877002, 3.947774, 0.0], [-0.059096, 7.729451, 0.0], [1.27219, 1.703858, 1.543985], [1.545716, 9.973368, 1.543985], [4.266195, 0.977439, 0.0], [-1.44829, 10.699787, 0.0], [0.001074, 4.697208, 1.543985], [2.816831, 6.980017, 1.543985]]}}, {"material": "β-AlGaO₃", "is_an_ordered_model_of_an_alloy": true, "strains_along_the_cell_vectors_in_the_plane_percent": [0.0, 0.0], "principal_strains_in_the_plane_percent": [-0.0, 0.0], "strain_along_the_growth_percent": -0.76, "mean_bonds_A": {"Al–O": 1.927, "Ga–O in tetrahedra": 1.84}, "electronic_permittivity_r2scan": 3.34, "share_of_exact_exchange": 0.3, "orbitals_of_the_edges_r2scan": {"valence": {"O 2p": 0.981, "Ga 4p": 0.007}, "conduction": {"O 2s": 0.31, "O 2p": 0.059, "Al 3s": 0.195, "Ga 4s": 0.426, "Ga 4p": 0.009}}, "gap_eV": {"r²SCAN": 3.986, "HSE06": 5.139, "dielectric-dependent hybrid": 6.405, "that hybrid with spin–orbit coupling": 6.405}, "structure_before_relaxing_A": {"symbols": ["O", "O", "O", "O", "O", "O", "O", "O", "O", "O", "O", "O", "Al", "Al", "Al", "Al", "Ga", "Ga", "Ga", "Ga"], "cell": [[5.714, 0.0, 0.0], [-2.896094, 11.677226, 0.0], [0.0, 0.0, 2.974]], "positions": [[0.150684, 1.926742, 0.0], [2.715958, 2.02016, 0.0], [0.032035, 5.791904, 0.0], [2.78587, 5.885322, 0.0], [0.101948, 9.657066, 0.0], [2.667221, 9.750483, 0.0], [4.233918, 0.046709, 1.487], [1.549995, 3.818453, 1.487], [4.115268, 3.911871, 1.487], [-1.297363, 7.765355, 1.487], [1.267911, 7.858773, 1.487], [-1.416012, 11.630517, 1.487], [2.935132, 3.970257, 0.0], [-0.117226, 7.706969, 0.0], [1.330821, 1.868356, 1.487], [1.487085, 9.80887, 1.487], [4.281982, 1.05095, 0.0], [-1.464076, 10.626275, 0.0], [-0.016029, 4.787663, 1.487], [2.833934, 6.889563, 1.487]]}, "structure_after_relaxing_A": {"symbols": ["O", "O", "O", "O", "O", "O", "O", "O", "O", "O", "O", "O", "Al", "Al", "Al", "Al", "Ga", "Ga", "Ga", "Ga"], "cell": [[5.714, 0.0, 0.0], [-2.896094, 11.677226, 0.0], [0.0, 0.0, 2.9515]], "positions": [[0.190541, 1.925384, -0.0], [2.701539, 2.04599, 0.0], [0.028913, 5.857295, -0.0], [2.788993, 5.81993, 0.0], [0.116366, 9.631236, -0.0], [2.627364, 9.751842, -0.0], [4.23704, -0.018682, 1.47575], [1.564414, 3.792623, 1.47575], [4.075411, 3.913229, 1.47575], [-1.257506, 7.763997, 1.47575], [1.253492, 7.884603, 1.47575], [-1.419134, 11.695908, 1.47575], [2.910021, 3.966906, -0.0], [-0.092116, 7.71032, 0.0], [1.355932, 1.871707, 1.47575], [1.461974, 9.805519, 1.47575], [4.291152, 1.06268, 0.0], [-1.473246, 10.614546, -0.0], [-0.025199, 4.775933, 1.47575], [2.843104, 6.901293, 1.47575]]}}], "superlattice": {"thicknesses_A": {"β-Al₁.₅In₀.₅O₃": 10.8, "β-AlGaO₃": 10.3}, "atoms_held": [2, 5, 9, 12, 16, 19, 22, 25, 29, 32, 36, 39, 44, 47, 50, 53, 58, 61, 64, 67, 71, 74, 78, 81, 85, 88, 93, 96, 100, 103, 107, 110, 113, 116, 121, 124, 127, 130, 135, 138], "structure_before_relaxing_A": {"symbols": ["O", "O", "O", "O", "O", "O", "O", "O", "O", "O", "O", "O", "O", "O", "O", "O", "O", "O", "O", "O", "O", "O", "O", "O", "O", "O", "O", "O", "O", "O", "O", "O", "O", "O", "O", "O", "O", "O", "O", "O", "O", "O", "In", "In", "In", "In", "In", "In", "In", "Al", "Al", "Al", "Al", "Al", "Al", "Al", "Al", "Al", "Al", "Al", "Al", "Al", "Al", "Al", "Al", "Al", "Al", "Al", "Al", "Al", "O", "O", "O", "O", "O", "O", "O", "O", "O", "O", "O", "O", "O", "O", "O", "O", "O", "O", "O", "O", "O", "O", "O", "O", "O", "O", "O", "O", "O", "O", "O", "O", "O", "O", "O", "O", "O", "O", "O", "O", "O", "O", "Al", "Al", "Al", "Al", "Al", "Al", "Al", "Al", "Al", "Al", "Al", "Al", "Al", "Al", "Ga", "Ga", "Ga", "Ga", "Ga", "Ga", "Ga", "Ga", "Ga", "Ga", "Ga", "Ga", "Ga", "Ga"], "cell": [[5.714, 0.0, 0.0], [-2.896094, 11.677226, 0.0], [0.0, 0.0, 21.138148]], "positions": [[0.146644, 1.73918, 0.0], [0.146644, 1.73918, 3.087971], [0.146644, 1.73918, 6.175942], [0.146644, 1.73918, 9.263913], [2.671126, 1.804093, 3.087971], [2.671126, 1.804093, 6.175942], [2.671126, 1.804093, 9.263913], [0.066295, 5.582019, 0.0], [0.066295, 5.582019, 3.087971], [0.066295, 5.582019, 6.175942], [0.066295, 5.582019, 9.263913], [2.751611, 6.095207, 3.087971], [2.751611, 6.095207, 6.175942], [2.751611, 6.095207, 9.263913], [0.146779, 9.873133, 0.0], [0.146779, 9.873133, 3.087971], [0.146779, 9.873133, 6.175942], [0.146779, 9.873133, 9.263913], [2.671261, 9.938046, 3.087971], [2.671261, 9.938046, 6.175942], [2.671261, 9.938046, 9.263913], [4.259117, 0.111905, 1.543985], [4.259117, 0.111905, 4.631956], [4.259117, 0.111905, 7.719927], [1.399385, 3.63595, 1.543985], [1.399385, 3.63595, 4.631956], [1.399385, 3.63595, 7.719927], [1.399385, 3.63595, 10.807898], [4.23399, 3.84569, 1.543985], [4.23399, 3.84569, 4.631956], [4.23399, 3.84569, 7.719927], [-1.416084, 7.831536, 1.543985], [-1.416084, 7.831536, 4.631956], [-1.416084, 7.831536, 7.719927], [-1.416084, 7.831536, 10.807898], [1.418521, 8.041276, 1.543985], [1.418521, 8.041276, 4.631956], [1.418521, 8.041276, 7.719927], [-1.441211, 11.565321, 1.543985], [-1.441211, 11.565321, 4.631956], [-1.441211, 11.565321, 7.719927], [-1.441211, 11.565321, 10.807898], [2.877002, 3.947774, 0.0], [2.877002, 3.947774, 3.087971], [2.877002, 3.947774, 6.175942], [2.877002, 3.947774, 9.263913], [-0.059096, 7.729451, 3.087971], [-0.059096, 7.729451, 6.175942], [-0.059096, 7.729451, 9.263913], [1.27219, 1.703858, 1.543985], [1.27219, 1.703858, 4.631956], [1.27219, 1.703858, 7.719927], [1.545716, 9.973368, 1.543985], [1.545716, 9.973368, 4.631956], [1.545716, 9.973368, 7.719927], [1.545716, 9.973368, 10.807898], [4.266195, 0.977439, 0.0], [4.266195, 0.977439, 3.087971], [4.266195, 0.977439, 6.175942], [4.266195, 0.977439, 9.263913], [-1.44829, 10.699787, 3.087971], [-1.44829, 10.699787, 6.175942], [-1.44829, 10.699787, 9.263913], [0.001074, 4.697208, 1.543985], [0.001074, 4.697208, 4.631956], [0.001074, 4.697208, 7.719927], [2.816831, 6.980017, 1.543985], [2.816831, 6.980017, 4.631956], [2.816831, 6.980017, 7.719927], [2.816831, 6.980017, 10.807898], [0.190541, 1.925384, 12.283648], [0.190541, 1.925384, 15.235149], [0.190541, 1.925384, 18.186648], [2.701539, 2.04599, 12.283648], [2.701539, 2.04599, 15.235149], [2.701539, 2.04599, 18.186648], [2.701539, 2.04599, -0.0], [0.028913, 5.857295, 12.283648], [0.028913, 5.857295, 15.235149], [0.028913, 5.857295, 18.186648], [2.788993, 5.81993, 12.283648], [2.788993, 5.81993, 15.235149], [2.788993, 5.81993, 18.186648], [2.788993, 5.81993, -0.0], [0.116366, 9.631236, 12.283648], [0.116366, 9.631236, 15.235149], [0.116366, 9.631236, 18.186648], [2.627364, 9.751842, 12.283648], [2.627364, 9.751842, 15.235149], [2.627364, 9.751842, 18.186648], [2.627364, 9.751842, -0.0], [1.340946, 11.658544, 10.807898], [1.340946, 11.658544, 13.759398], [1.340946, 11.658544, 16.710898], [1.340946, 11.658544, 19.662399], [1.564414, 3.792623, 13.759398], [1.564414, 3.792623, 16.710898], [1.564414, 3.792623, 19.662399], [4.075411, 3.913229, 10.807898], [4.075411, 3.913229, 13.759398], [4.075411, 3.913229, 16.710898], [4.075411, 3.913229, 19.662399], [-1.257506, 7.763997, 13.759398], [-1.257506, 7.763997, 16.710898], [-1.257506, 7.763997, 19.662399], [1.253492, 7.884603, 10.807898], [1.253492, 7.884603, 13.759398], [1.253492, 7.884603, 16.710898], [1.253492, 7.884603, 19.662399], [1.47696, 0.018682, 13.759398], [1.47696, 0.018682, 16.710898], [1.47696, 0.018682, 19.662399], [2.910021, 3.966906, 12.283648], [2.910021, 3.966906, 15.235149], [2.910021, 3.966906, 18.186648], [-0.092116, 7.71032, 12.283648], [-0.092116, 7.71032, 15.235149], [-0.092116, 7.71032, 18.186648], [-0.092116, 7.71032, -0.0], [1.355932, 1.871707, 10.807898], [1.355932, 1.871707, 13.759398], [1.355932, 1.871707, 16.710898], [1.355932, 1.871707, 19.662399], [1.461974, 9.805519, 13.759398], [1.461974, 9.805519, 16.710898], [1.461974, 9.805519, 19.662399], [4.291152, 1.06268, 12.283648], [4.291152, 1.06268, 15.235149], [4.291152, 1.06268, 18.186648], [-1.473246, 10.614546, 12.283648], [-1.473246, 10.614546, 15.235149], [-1.473246, 10.614546, 18.186648], [-1.473246, 10.614546, -0.0], [-0.025199, 4.775933, 10.807898], [-0.025199, 4.775933, 13.759398], [-0.025199, 4.775933, 16.710898], [-0.025199, 4.775933, 19.662399], [2.843104, 6.901293, 13.759398], [2.843104, 6.901293, 16.710898], [2.843104, 6.901293, 19.662399]]}, "structure_after_relaxing_A": {"symbols": ["O", "O", "O", "O", "O", "O", "O", "O", "O", "O", "O", "O", "O", "O", "O", "O", "O", "O", "O", "O", "O", "O", "O", "O", "O", "O", "O", "O", "O", "O", "O", "O", "O", "O", "O", "O", "O", "O", "O", "O", "O", "O", "In", "In", "In", "In", "In", "In", "In", "Al", "Al", "Al", "Al", "Al", "Al", "Al", "Al", "Al", "Al", "Al", "Al", "Al", "Al", "Al", "Al", "Al", "Al", "Al", "Al", "Al", "O", "O", "O", "O", "O", "O", "O", "O", "O", "O", "O", "O", "O", "O", "O", "O", "O", "O", "O", "O", "O", "O", "O", "O", "O", "O", "O", "O", "O", "O", "O", "O", "O", "O", "O", "O", "O", "O", "O", "O", "O", "O", "Al", "Al", "Al", "Al", "Al", "Al", "Al", "Al", "Al", "Al", "Al", "Al", "Al", "Al", "Ga", "Ga", "Ga", "Ga", "Ga", "Ga", "Ga", "Ga", "Ga", "Ga", "Ga", "Ga", "Ga", "Ga"], "cell": [[5.714, 0.0, 0.0], [-2.896094, 11.677226, 0.0], [0.0, 0.0, 21.138148]], "positions": [[0.132002, 1.801233, 0.046047], [0.137238, 1.751633, 3.102724], [0.146644, 1.73918, 6.175942], [0.141942, 1.807434, 9.252685], [2.674302, 1.832285, 3.090064], [2.671126, 1.804093, 6.175942], [2.686917, 1.846832, 9.260699], [0.050765, 5.820994, 0.115559], [0.096644, 5.605789, 3.125491], [0.066295, 5.582019, 6.175942], [0.045122, 5.587444, 9.185653], [2.807628, 6.146902, 3.071732], [2.751611, 6.095207, 6.175942], [2.791422, 6.130497, 9.247942], [0.126648, 9.668461, 0.032972], [0.136984, 9.853718, 3.081582], [0.146779, 9.873133, 6.175942], [0.128631, 9.827935, 9.272641], [2.672584, 9.880173, 3.083919], [2.671261, 9.938046, 6.175942], [2.677428, 9.868349, 9.252715], [4.24803, 0.067539, 1.571046], [4.259117, 0.111905, 4.631956], [4.262792, 0.097458, 7.718077], [1.416635, 3.684625, 1.538778], [1.399385, 3.63595, 4.631956], [1.426631, 3.643519, 7.731178], [1.517387, 3.712167, 10.902892], [4.297592, 3.865697, 1.55502], [4.23399, 3.84569, 4.631956], [4.236393, 3.812454, 7.726092], [-1.317948, 7.814846, 1.358937], [-1.416084, 7.831536, 4.631956], [-1.422887, 7.866436, 7.72319], [-1.366134, 7.760419, 10.994233], [1.342187, 7.978613, 1.451445], [1.418521, 8.041276, 4.631956], [1.390832, 8.033945, 7.733141], [-1.446942, 11.605207, 1.61292], [-1.441211, 11.565321, 4.631956], [-1.443892, 11.576541, 7.717739], [-1.430115, 11.629769, 10.717551], [2.958242, 3.965545, -0.009511], [2.893094, 3.988911, 3.071285], [2.877002, 3.947774, 6.175942], [2.924354, 3.999485, 9.309079], [-0.088109, 7.717442, 3.043827], [-0.059096, 7.729451, 6.175942], [-0.117578, 7.693568, 9.320218], [1.274517, 1.753673, 1.577606], [1.27219, 1.703858, 4.631956], [1.286714, 1.727713, 7.713374], [1.492577, 9.906969, 1.569976], [1.545716, 9.973368, 4.631956], [1.53698, 9.945935, 7.70979], [1.496308, 9.883883, 10.754523], [4.273362, 0.983802, 0.067294], [4.258527, 0.987742, 3.093651], [4.266195, 0.977439, 6.175942], [4.275684, 1.001005, 9.233108], [-1.461632, 10.681891, 3.108407], [-1.44829, 10.699787, 6.175942], [-1.459028, 10.67747, 9.232766], [0.03629, 4.781765, 1.557905], [0.001074, 4.697208, 4.631956], [0.005275, 4.667609, 7.68895], [2.84805, 7.047244, 1.531639], [2.816831, 6.980017, 4.631956], [2.810203, 7.004701, 7.70885], [2.818614, 6.942182, 10.830105], [0.20568, 1.855895, 12.266101], [0.190541, 1.925384, 15.235149], [0.192253, 1.864298, 18.185125], [2.695755, 2.011645, 12.298043], [2.701539, 2.04599, 15.235149], [2.696135, 2.028606, 18.18411], [2.686867, 1.840089, 0.047702], [0.053386, 5.877451, 12.266717], [0.028913, 5.857295, 15.235149], [0.064947, 5.8936, 18.173179], [2.765627, 5.827522, 12.202056], [2.788993, 5.81993, 15.235149], [2.79133, 5.839106, 18.21957], [2.77129, 6.036361, 0.115121], [0.118457, 9.654017, 12.281287], [0.116366, 9.631236, 15.235149], [0.117514, 9.644467, 18.18862], [2.611973, 9.819952, 12.266161], [2.627364, 9.751842, 15.235149], [2.615858, 9.756483, 18.20721], [2.611609, 9.817057, 0.050808], [1.351741, 11.721686, 10.717145], [1.335856, 11.669139, 13.752579], [1.340946, 11.658544, 16.710898], [1.335375, 11.689291, 19.735246], [1.557045, 3.791925, 13.761331], [1.564414, 3.792623, 16.710898], [1.506376, 3.745138, 19.561311], [4.148711, 3.851598, 10.988033], [4.070529, 3.936226, 13.780966], [4.075411, 3.913229, 16.710898], [4.192922, 3.899834, 19.471026], [-1.264009, 7.749224, 13.787194], [-1.257506, 7.763997, 16.710898], [-1.219735, 7.763848, 19.655511], [1.341676, 7.933952, 10.898307], [1.259902, 7.888059, 13.76369], [1.253492, 7.884603, 16.710898], [1.253895, 7.914353, 19.680383], [1.481396, 0.003184, 13.751795], [1.47696, 0.018682, 16.710898], [1.466696, -0.024636, 19.684905], [2.889914, 3.938457, 12.339414], [2.910021, 3.966906, 15.235149], [2.905401, 3.955655, 18.138196], [-0.085972, 7.744357, 12.339772], [-0.092116, 7.71032, 15.235149], [-0.079356, 7.735261, 18.170844], [-0.063886, 7.748403, -0.012008], [1.324298, 1.784384, 10.753794], [1.35542, 1.844393, 13.749467], [1.355932, 1.871707, 16.710898], [1.30833, 1.806813, 19.686396], [1.465991, 9.827654, 13.751982], [1.461974, 9.805519, 16.710898], [1.456459, 9.846527, 19.697172], [4.285764, 1.048563, 12.250675], [4.291152, 1.06268, 15.235149], [4.276983, 1.0444, 18.21132], [-1.468563, 10.62753, 12.250713], [-1.473246, 10.614546, 15.235149], [-1.481246, 10.614402, 18.188737], [-1.467511, 10.62422, 0.06499], [-0.006052, 4.741902, 10.82926], [-0.027275, 4.789419, 13.750904], [-0.025199, 4.775933, 16.710898], [0.016001, 4.847322, 19.663973], [2.840399, 6.875973, 13.731163], [2.843104, 6.901293, 16.710898], [2.857126, 6.969229, 19.674967]]}}, "run_times": ["r²SCAN relaxation of a strained layer in the DFT code, 2 runs (20 atoms): 23 s each on 16 vCPUs (AMD EPYC).", "r²SCAN bands and permittivity of a strained layer in the DFT code, 2 runs (20 atoms): 113 to 120 s each on 16 vCPUs (Intel Xeon).", "r²SCAN, HSE06, dielectric-dependent hybrid and spin–orbit levels of a strained layer in the DFT code, 2 runs (20 atoms): 43 s each on 16 vCPUs (AMD EPYC).", "r²SCAN relaxation of the superlattice (140 atoms): 100 s on 16 vCPUs (AMD EPYC)."]}